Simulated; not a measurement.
{"defect": "a vacancy of O", "place": "6.2 Å from the electrode's outer plane at interface 2, in the monoclinic HfO₂", "stack": "monoclinic HfO₂(001) between TaN(001) electrodes", "series": ["A vacancy of O (3-fold in the interior), in a stack of monoclinic HfO₂(001) between TaN(001) electrodes, by its depth"], "model": "The clean cell has 310 atoms and an area of 132 Å², with sides of 11.5 and 11.6 Å. It repeats the electrode and the oxide with no vacuum, so it's a shorted capacitor with two interfaces, whose outer planes of metal are 19.0 Å apart. The electrode is 5 atomic planes of stoichiometric rock-salt TaN(001). It's strained by +3.4% and +2.0% in the plane, to fit the oxide, which has r²SCAN's lattice. The oxide has its exact formula, with no further oxygen for the electrode. From interface 1 to 2, its planes of 10 cations have 12, 18, 20, 20, 20, 19 and 11 O atoms before, between and after them. The electrode has drawn O outwards, so that the oxide's outer layers are rebuilt and have O vacancies of their own. The learned potential PET-MAD annealed its faces from 2200 K, with springs that kept the electrode whole and the layers from mixing. r²SCAN took the lowest of 2 such stacks, tried 28 local disturbances on it (none of the last round lowered it by over 0.06 eV), and relaxed its atoms and period. It is one model, and a real interface has many structures. ", "method": "Plane-wave PAW DFT, with waves that fade out about a cutoff of 510 eV and end at 561, a shifted 2×2×1 k-mesh and 0.2 eV of Gaussian smearing, extrapolated to none. The meta-GGA r²SCAN and the screened hybrid HSE06 each relaxed all the atoms, and the meta-GGA LAK is a single point on r²SCAN's structures. Each functional's last run had a search for lower electronic states, and a free spin unless a note says otherwise. A hybrid gives the oxide the widest gap of these, and is the least suited to the metal. The learned potential PET-MAD relaxed 9 starts at this site. r²SCAN relaxed 2 of the resulting forms and the unrelaxed site, and then the lowest with its ions moved as for a higher and a lower charge. HSE06 began from r²SCAN's lowest, from any near rival of another charge, from the unrelaxed site, and with those moves if a level lay near the Fermi level. Before r²SCAN's lowest form was chosen, another learned potential relaxed 64 distortions of the best so far, which gave no new form to try. The lattice is the clean stack's. Every formation energy includes r²SCAN's step to a 4×4×1 mesh, which is +0.00 eV. The oxide's band edges are its bulk's in the same functional, lined up by the potential at its inner atoms. The cell is neutral, so any charge on the defect comes from the electrodes, whose Fermi level sets it. Every value is for this cell's 7.5 × 10¹³ defects per cm², with no correction to a lone defect. Inside the oxide that density favours smaller charges, lowers a positive defect's levels and raises a negative one's. No value has vibrations or temperature.", "known_errors": "Against 10 measured barriers for electrons, in stacks with stoichiometric interfaces, HSE06 was 1.34 eV off on average (42% of their size), mostly too low. That failed our check, as it did no better between like cases than predicting no change. Against 8 measured barriers for electrons, in stacks with oxidised interfaces, HSE06 was 0.80 eV off on average (25% of their size), mostly too low. That failed our check, as it did no better between like cases than predicting no change. A defect's shift of the barrier had the measured sign in 9 of 9 cases in HSE06, as a median over sites, though 7 of those medians were under 0.1 eV. No formation energy or size of a shift was checked. Where this model's barriers differ from a real gate's, a defect inside the oxide can take another charge there, and its energy differs by about its charge times that. In r²SCAN, doubling the cell's area (at one k-point) lowered the formation energies of charged defects inside the oxide by 0.07 to 0.21 eV in HfO₂ (four cases, averaging 3.5% of their mean size) and by 0.4 to 0.5 eV in SiO₂ (three, 23%). It moved two in amorphous Al₂O₃ by −0.1 and +0.7 eV, the second of which had rebuilt the small cell's glass, and two at an interface by up to 0.06 eV. A harder search, from other random starts, agreed within 0.02 eV in 22 of 23 sampled cases, and lowered one O vacancy in a glass by 1.4 eV (23%). Both used only PET-MAD. Further starts from another learned potential lowered 5 of 50 cases by over 0.1 eV, by a median of 0.4 eV (19%) and up to 4.8, and the method says whether this case had those. No search annealed, so a lower form can still be missed, above all in a glass.", "notes": ["The clean oxide has filled states of its own in its gap, 0.5 eV under the Fermi level in r²SCAN.", "In HSE06, LAK and r²SCAN the program warned that some Bader basins are unstable, as they can be in a metal, so those atoms' charges are less sure."], "conventions": "A formation energy exchanges atoms with O₂ molecules. Edges and peaks count from the Fermi level, and the near atoms' places from the defect, with z rising through the oxide from interface 1 to 2. The barrier runs from the Fermi level to the oxide's conduction edge, and HSE06's is for its own relaxed stack. The bands' shift fades towards a far electrode because the two are shorted. A peak is one in the density of Kohn–Sham states on the oxide's atoms near the defect, between −5 and +2.8 eV, and isn't a charge transition level. An orbital of both spins that lay wholly on those atoms would count as two states. The defect's charge state counts from the clean site, and is inferred from the count of electrons, the spin and the electrode's gain of Bader electrons, where those agree. Other charge states are given if they were found within 0.7 eV in r²SCAN, or 0.35 in HSE06. The electrode's gain is a tenth to four fifths of the charge, since the oxide's polarisation offsets part of it, and its outer layer can take part. The energy of moving this site's O atom elsewhere is the vacancy's formation energy plus that of the O in its new place, in a separate cell with r²SCAN's structure, so the two don't interact. A negative scavenging energy means that the electrode's interior would take it. An O that is added at the interface often takes another's site and pushes that one along it or into the oxide, so its energy depends on this model's structure.", "the_site_in_the_clean_stack_in_r²SCAN": [{"atom": "O256", "bonds_angstrom": ["Hf 2.00", "Hf 2.07", "Hf 2.18"], "bader_charge": -1.34}], "formation_energy_eV": {"HSE06": 6.66, "LAK": 6.87, "r²SCAN": 6.94}, "inferred_charge_state": {"HSE06": "0", "LAK": "0", "r²SCAN": "0"}, "scavenging_energies_eV": {"between the electrode's inner atoms": {"HSE06": 4.6, "LAK": 4.73, "r²SCAN": 4.64}, "in a vacancy of N that the electrode already has": {"HSE06": 4.19, "LAK": 4.68, "r²SCAN": 4.22}}, "moving_its_O_to_the_nearer_interface_eV": {"HSE06": 1.0, "LAK": 1.04, "r²SCAN": 0.96}, "electron_barrier_of_the_clean_interface_eV": {"HSE06": 0.7, "LAK": 0.48, "r²SCAN": 0.44}, "agreement_of_the_functionals": {"formation_energy": "the same sign in all, with a spread of 0.28 eV, or 4% of its mean size"}, "relaxed_structure": {"HSE06": {"bonds_angstrom": {"Hf266": {"O280": 2.07, "O286": 2.17, "O272": 2.19, "O251": 2.22, "O246": 2.26, "O281": 2.4, "Hf262": 3.74}, "Hf262": {"O271": 2.09, "O277": 2.1, "O241": 2.1, "O248": 2.16, "O282": 2.17, "O252": 2.19, "Hf266": 3.74}, "Hf236": {"O227": 2.02, "O241": 2.04, "O246": 2.1, "O225": 2.13, "O216": 2.27, "O255": 2.35}}, "distances_across_the_vacancy_angstrom": {"Hf262–Hf236": {"now": 3.26, "clean": 3.28}, "Hf266–Hf236": {"now": 3.45, "clean": 3.49}, "Hf266–Hf262": {"now": 3.74, "clean": 3.85}}, "largest_move_of_a_host_atom_angstrom": {"within 5 Å": 0.11, "beyond": 0.02}, "near_atoms_angstrom": {"Hf266": [0.58, -1.56, 0.96], "Hf262": [-0.86, 1.82, 0.28], "Hf236": [1.18, 0.39, -1.83], "O246": [1.98, -1.26, -0.79], "O241": [0.32, 2.19, -1.43], "O227": [-0.28, -2.62], "O248": [-2.45, 1.03, -0.95], "O271": [0.9, 2.4, 1.24], "O277": [-2.12, 0.93, 1.7], "O286": [-0.04, -0.65, 2.83], "O280": [2.27, -0.69, 1.76], "O272": [-1.36, -2.35, 1.57], "O255": [2.93, 1.25, -0.51], "O251": [0.57, -3.3, -0.43], "O242": [-2.07, -2.36, -1.31], "Hf233": [-2.56, -0.6, -2.23], "Hf292": [-2.04, -0.73, 3.05], "O282": [-1.33, 3.34, 1.75], "O252": [-1.66, 3.59, -0.75], "O216": [1.71, -1.06, -3.49], "O225": [2.47, 1.41, -3.19], "O281": [0.91, -3.56, 2.24]}}, "r²SCAN": {"bonds_angstrom": {"Hf266": {"O280": 2.08, "O272": 2.17, "O286": 2.17, "O251": 2.22, "O246": 2.26, "O281": 2.41, "Hf262": 3.75}, "Hf262": {"O271": 2.09, "O277": 2.1, "O241": 2.11, "O248": 2.14, "O282": 2.17, "O252": 2.2, "Hf266": 3.75}, "Hf236": {"O227": 2.01, "O241": 2.04, "O246": 2.1, "O225": 2.13, "O216": 2.27, "O255": 2.34}}, "distances_across_the_vacancy_angstrom": {"Hf262–Hf236": {"now": 3.27, "clean": 3.28}, "Hf266–Hf236": {"now": 3.45, "clean": 3.49}, "Hf266–Hf262": {"now": 3.75, "clean": 3.86}}, "largest_move_of_a_host_atom_angstrom": {"within 5 Å": 0.11, "beyond": 0.03}}}, "electrons": {"HSE06": {"oxide_edges_nearest_the_defect_in_the_clean_stack_eV": {"valence": -4.91}, "those_edges_as_the_layer_of_defects_shifts_them_eV": {"valence": -4.91, "conduction": 0.77}, "peaks_that_it_adds_in_that_gap": [{"eV": -1.59, "state": "filled", "states_on_the_near_atoms": 1.7, "mostly_on": ["Hf266", "Hf262", "Hf236"]}], "bader_electrons_gained_by_the_electrode": -0.01, "bader_charges": {"Hf266": 2.18, "Hf262": 2.37, "Hf236": 2.5}, "their_changes_from_the_clean_stack": {"Hf266": -0.59, "Hf262": -0.41, "Hf236": -0.26}, "spin_on_the_near_atoms_muB": 0.0, "shift_of_the_oxide's_bands_eV_by_distance_from_that_interface": {"4 Å": 0.0, "8 Å": -0.01, "10 Å": -0.01, "13 Å": -0.01, "15 Å": 0.0}}, "LAK": {"oxide_edges_nearest_the_defect_in_the_clean_stack_eV": {"valence": -4.26}, "those_edges_as_the_layer_of_defects_shifts_them_eV": {"valence": -4.26}, "peaks_that_it_adds_in_that_gap": [{"eV": -1.4, "state": "filled", "states_on_the_near_atoms": 1.7, "mostly_on": ["Hf266", "Hf262", "Hf236"]}], "bader_electrons_gained_by_the_electrode": 0.0, "bader_charges": {"Hf266": 2.15, "Hf262": 2.38, "Hf236": 2.52}, "their_changes_from_the_clean_stack": {"Hf266": -0.63, "Hf262": -0.41, "Hf236": -0.26}, "spin_on_the_near_atoms_muB": 0.0, "shift_of_the_oxide's_bands_eV_by_distance_from_that_interface": {"4 Å": 0.01, "8 Å": 0.0, "10 Å": 0.0, "13 Å": 0.0, "15 Å": 0.0}}, "r²SCAN": {"oxide_edges_nearest_the_defect_in_the_clean_stack_eV": {"valence": -4.08, "conduction": 0.5}, "those_edges_as_the_layer_of_defects_shifts_them_eV": {"valence": -4.08, "conduction": 0.5}, "peaks_that_it_adds_in_that_gap": [{"eV": -1.2, "state": "filled", "states_on_the_near_atoms": 1.7, "mostly_on": ["Hf266", "Hf262", "Hf236"]}], "bader_electrons_gained_by_the_electrode": 0.0, "bader_charges": {"Hf266": 2.15, "Hf262": 2.33, "Hf236": 2.45}, "their_changes_from_the_clean_stack": {"Hf266": -0.58, "Hf262": -0.4, "Hf236": -0.27}, "spin_on_the_near_atoms_muB": 0.0, "shift_of_the_oxide's_bands_eV_by_distance_from_that_interface": {"4 Å": 0.01, "8 Å": 0.0, "10 Å": 0.0, "13 Å": 0.0, "15 Å": 0.0}}}, "run_times": ["search of the defect's forms with the learned potential PET-MAD, 5 runs (309 to 311 atoms): 208 to 1,185 s each on 16 vCPUs (AMD EPYC, Intel Xeon).", "relaxation with r²SCAN (310 atoms): 14 s on one H200.", "single point with r²SCAN, 11 runs (309 to 311 atoms): 513 to 3,024 s each on 32 vCPUs (AMD EPYC, Intel Xeon).", "relaxation with r²SCAN, 25 runs (309 to 311 atoms): 378 to 3,442 s each on 32 vCPUs (AMD EPYC, AMD EPYC 9755, Intel Xeon).", "relaxations with a learned potential, and not DFT, 5 runs (309 to 311 atoms): 14 to 17 s each on one shared H100.", "single point with r²SCAN (309 atoms): 26 s on one H100.", "single point with HSE06, 6 runs (309 to 311 atoms): 286 to 397 s each on one H200.", "relaxation with HSE06 (310 atoms): 84 s on one H200.", "relaxation with HSE06, 3 runs (309 atoms): 92 to 154 s each on one H100.", "single point with HSE06 (309 atoms): 340 s on one H100.", "single point with LAK, 5 runs (309 to 311 atoms): 2,741 to 7,977 s each on 32 vCPUs (AMD EPYC, Intel Xeon).", "single point with LAK (309 atoms): 90 s on one H100.", "survey of an interstitial's places with the learned potential PET-MAD, 2 runs (311 atoms): 226 to 374 s each on 16 vCPUs (AMD EPYC, Intel Xeon).", "single point with PBEsol, 5 runs (309 to 311 atoms): 1,035 to 1,764 s each on 32 vCPUs (AMD EPYC, Intel Xeon)."]}